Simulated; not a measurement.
{"formula": "ZrTi2AgN", "space_group": "P4/mmm", "property": "magnetic ground state among collinear orders", "method": {"name": "r²SCAN", "program": "dft", "known_error": "On metals with no moment on V to Ni or in an f shell in our tests, it told rightly whether a magnet has a net moment or is an antiferromagnet in 4 of 7, gave moments to 7 of 18 that have no magnetic order, and made weak magnets' moments several times too large. Its competing phases and elements may have used any of our builds. Put on one zero, their energies agreed within 0.13 meV per atom in nine of ten, but about one magnetic run in fifty ended in another state."}, "notes": ["The moments are spins alone, and a site's is that within a sphere whose radius is about 0.4 of its atom's shortest bond.", "r²SCAN can give a metal moments that are too large, or that the real one lacks, and can choose the wrong order."], "caution": "Some of these results are doubtful; see the notes after them.", "structure": {"cell": {"a": 4.144, "c": 4.483}, "sites": [["Zr", "1a", 0, 0, 0], ["Ti", "2e", 0, 0.5, 0.5], ["Ag", "1c", 0.5, 0.5, 0], ["N", "1b", 0, 0, 0.5]], "relaxed_in": "r²SCAN", "starting_structure": "a calculated one from the Alexandria database"}, "values": {"magnetic_order": "antiferromagnetic", "kind_of_order_is_decided_in_this_method": true, "net_moment_μB_per_formula_unit": 0.0, "site_moments_μB": {"Ti": [0.35, -0.35], "N": [0.03, -0.03]}, "list_of_orders": [{"order": "the ground state's order (spins opposed in none of the Ti–Ti pairs at 2.93 Å, none of the bridged Ti–Ti pairs at 4.14 Å and all of the Ti–Ti pairs at 4.48 Å)", "energy_meV_per_magnetic_atom": -13.3}, {"order": "parallel spins", "energy_meV_per_magnetic_atom": 0}, {"order": "spins opposed in half of the Ti–Ti pairs at 2.93 Å, all of the bridged Ti–Ti pairs at 4.14 Å and all of the Ti–Ti pairs at 4.48 Å", "energy_meV_per_magnetic_atom": 9.9}]}, "ground_state": {"method": "r²SCAN", "program": "dft", "energy_above_hull_meV_per_atom": 75}, "notes_on_the_results": {"notes": ["By their coarse meshes of k-points, the list's energies can be several meV off.", "Spins are parallel out to 4.14 Å, and opposed in all of the Ti–Ti pairs at 4.48 Å and in all at 5.36 Å. The spins form alternating (001) layers, 4.5 Å apart. The pairs that N bridges at over 140° are Ti–N–Ti at 4.14 Å (180°), all parallel.", "This is the lowest state found from seven collinear starts. The list's distances and energies, per Ti, are from rougher runs with fewer k-points, on the structure relaxed from parallel spins. With the two compared states relaxed and with the full k-points, this state lies 13.7 meV per Ti below parallel spins. The list leaves out further states, from +10.3 up."]}}